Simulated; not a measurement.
{"formula": "Ta2VO6", "space_group": "P-31m", "property": "phonon spectrum", "method": {"name": "harmonic phonons by finite displacements in r²SCAN+U", "program": "Our DFT code for the forces and phonopy 4.13 for the interpolation, with our own scripts for the force constants and sums", "known_error": "In our tests of r²SCAN, 11 of 136 crystals with a measured structure had an imaginary mode, and in 7 crystals whose lowest mode was at 20i to 73i cm⁻¹, VASP's lay within 9 cm⁻¹ of it."}, "notes": ["The force constants are from frozen waves at 8 distinct wavevectors, on a superlattice that is at least 13 Å across.", "The LO–TO splitting is from Born charges and ε∞ found by perturbation theory in our DFT code with PBEsol+U, on the crystal as relaxed in PBEsol+U, with a U of 2.4 eV on V, so the longitudinal modes and the highest frequency are less sure than the rest.", "The zone's boundary is listed only where a wave doubles the cell.", "The dispersion's lines are in the reciprocal axes of the conventional cell, and run from Γ up to the wave that doubles the primitive cell. A point with * is interpolated, which is least sure for the lowest branches, and can make a real mode imaginary. At ζ = 0 the longitudinal modes have their shift for that direction.", "A negative frequency is an imaginary one.", "The values leave out spin–orbit coupling.", "The remaining notes are on the crystal's structure and ground state.", "In our tests on oxides, the gap in r²SCAN with a U missed measured ones by 0.5 eV on average, and was about as often too wide as too narrow.", "r²SCAN+U can choose the wrong magnetic order, or give one to a crystal that really has none."], "caution": "Some of these results are doubtful; see the notes after them.", "values": {"has_imaginary_modes": true, "most_imaginary_frequency_cm-1": -41, "most_imaginary_at": "Γ", "highest_frequency_cm-1": 735, "optical_frequencies_at_gamma_cm-1": [-41, 215, 215, 224, 239, 239, 247, 247, 271, 285, 285, 381, 420, 429, 429, 509, 525, 525, 542, 542, 632, 632, 699, 735], "frequencies_at_zone_boundary_cm-1": {"A": [16, 78, 78, 110, 179, 179, 221, 221, 232, 252, 252, 279, 279, 316, 352, 443, 453, 453, 530, 530, 542, 542, 625, 625, 651, 694, 726], "M": [48, 70, 92, 142, 178, 207, 208, 213, 225, 236, 280, 281, 330, 338, 391, 401, 469, 471, 510, 535, 544, 577, 616, 627, 663, 718, 732], "L": [50, 85, 95, 153, 169, 194, 201, 214, 244, 258, 259, 271, 296, 327, 405, 422, 471, 474, 497, 530, 566, 568, 585, 596, 663, 714, 727]}, "dispersion_cm-1": {"(ζ, 0, 0)": {"ζ = 0": [-41, 0, 0, 0, 215, 222, 224, 239, 239, 247, 271, 285, 285, 368, 381, 420, 429, 509, 525, 525, 540, 542, 632, 632, 660, 699, 735], "ζ = 1/4*": [28, 47, 61, 109, 182, 190, 220, 235, 244, 246, 280, 284, 305, 354, 387, 405, 449, 509, 517, 518, 543, 557, 626, 629, 662, 708, 733], "ζ = 1/2": [48, 70, 92, 142, 178, 207, 208, 213, 225, 236, 280, 281, 330, 338, 391, 401, 469, 471, 510, 535, 544, 577, 616, 627, 663, 718, 732]}, "(ζ, ζ, 0)": {"ζ = 0": [-41, 0, 0, 0, 215, 222, 224, 239, 239, 247, 271, 285, 285, 368, 381, 420, 429, 509, 525, 525, 540, 542, 632, 632, 660, 699, 735], "ζ = 1/3*": [27, 87, 87, 154, 154, 201, 232, 234, 234, 262, 262, 285, 330, 330, 369, 390, 468, 468, 521, 539, 539, 579, 622, 622, 658, 724, 724], "ζ = 1/2": [48, 70, 92, 142, 178, 207, 208, 213, 225, 236, 280, 281, 330, 338, 391, 401, 469, 471, 510, 535, 544, 577, 616, 627, 663, 718, 732]}, "(0, 0, ζ)": {"ζ = 0": [-41, 0, 0, 0, 215, 215, 239, 239, 241, 247, 247, 271, 285, 285, 381, 420, 429, 429, 525, 525, 542, 542, 631, 632, 632, 699, 735], "ζ = 1/4*": [-21, 48, 48, 74, 203, 203, 232, 232, 239, 261, 261, 280, 280, 288, 371, 432, 445, 445, 517, 517, 546, 546, 627, 627, 642, 696, 733], "ζ = 1/2": [16, 78, 78, 110, 179, 179, 221, 221, 232, 252, 252, 279, 279, 316, 352, 443, 453, 453, 530, 530, 542, 542, 625, 625, 651, 694, 726]}}, "density_of_states": {"bin_width_cm-1": 40, "percent_of_modes": [2, 5, 5, 2, 7, 12, 8, 7, 4, 4, 4, 6, 5, 10, 3, 6, 4, 3, 4], "percent_imaginary": 0.2}, "mean_frequency_cm-1": null, "zero_point_energy_meV_per_atom": null, "vibrational_entropy_J_per_K_mol_atoms": null, "isochoric_heat_capacity_J_per_K_mol_atoms": null}, "structure": {"cell": {"a": 5.214, "c": 4.507}, "sites": [["Ta", "2c", "1/3", "2/3", 0], ["V", "1b", 0, 0, 0.5], ["O", "6k", 0.3531, 0, 0.2332]], "relaxed_in": "r²SCAN+U (U = 1 eV on V)", "starting_structure": "a calculated one from the Alexandria database"}, "ground_state": {"method": "r²SCAN+U", "program": "our DFT code", "energy_above_hull_meV_per_atom": 88, "magnetic_order": "antiferromagnetic"}, "notes_on_the_results": {"notes": ["There are imaginary modes at 1 of the 8 wavevectors that were calculated. The lowest calculated mode is 41i cm⁻¹ at Γ. It has 100% of its kinetic energy on Ta, and moves the atoms mostly along c. Ta moves furthest. So the crystal would distort at 0 K, unless zero-point motion prevents it. Heat can make such a structure stable, which harmonic phonons can't show.", "The optical frequencies at Γ are without the shift of the longitudinal modes, which takes none above the highest.", "The sums over the modes don't count as values, since they need every mode to be real. With every imaginary mode, which is 0.2% of all, taken as a real one of the same size, the sums over the zone give a mean frequency of 371 cm⁻¹, a zero-point energy of 69.1 meV per atom, and at 298 K an entropy of 19.4 and a heat capacity of 18.7 J/(K·mol of atoms). The lowest gap in the spectrum runs from 674 to 694 cm⁻¹.", "The forces are those of its calculated antiferromagnetic order at 0 K.", "The remaining notes are on the crystal's structure and ground state.", "The crystal lies 88 meV per atom above another structure of this formula, a measured one (COD 1001151) in space group P4_2/mnm."]}, "run_times": {"this_property": ["Our DFT code, r²SCAN+U single point, 54 runs (spin-polarised): from 9 s (18 atoms, 192 k-points) to 9.5 min (108 atoms, 32 k-points) on 16 vCPUs, summing to 2.1 h.", "Our DFT code, PBEsol+U single point, 2 runs (18 atoms, spin-polarised): 6 s (48 k-points) and 24 s (245 k-points) on 4 vCPUs (AMD EPYC).", "Our DFT code, PBEsol+U relaxation (18 atoms, 48 k-points, spin-polarised, 6 steps): 16 s on 4 vCPUs (Intel Xeon).", "Our DFT code, PBEsol+U single point with band energies, 2 runs (18 atoms, 245 k-points, spin-polarised): 14 s (bands at 53 k-points) and 25 s (bands at 43 k-points) on 16 vCPUs.", "Our DFT code, PBEsol+U DFPT permittivity and Born charges with their ground state (18 atoms, 75 k-points, further k-points of its own for the field's response, spin-polarised): 23 s on 16 vCPUs (AMD EPYC).", "phonopy, phonon spectrum and thermal properties from given force constants (9 atoms): 3 s on 4 vCPUs (AMD EPYC).", "phonopy, phonon density of states from given force constants (9 atoms): 3 s on 4 vCPUs (AMD EPYC).", "phonopy, phonon dispersion from given force constants (9 atoms): 2 s on 4 vCPUs (AMD EPYC).", "Together these used 35 vCPU-hours."]}}